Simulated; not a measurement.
{"formula": "Ba2BiMnSe5", "space_group": "Cmc2_1", "property": "relaxed structure and formation energy", "method": {"name": "r²SCAN+rVV10", "program": "dft"}, "notes": ["A learned potential took the relaxation's first steps, and DFT finished it. No distortion of lower symmetry was looked for, except any that an order of spins or orbitals brings, so the crystal may be unstable against one.", "The values with spin–orbit coupling rest on a further run, with no atom moved and the spins started along c. All the others leave it out. In our tests on four compounds of Pb, formation energies lay 0.12 eV per atom below measured enthalpies on average without the coupling, and 0.03 below with it.", "The hull is built from a list of measured and predicted phases of these elements, in the same method. Most of those were relaxed by a learned potential and then loosely by DFT, which in a few left the potential's cell as it was.", "In our tests the cohesive energies of 22 transition metals missed by 0.4 eV per atom on average, and a compound carries its elements' errors in proportion.", "Without spin–orbit coupling, which lowers free atoms of Tl, Pb, Bi and Po, the cohesive energy is too high.", "The states at the Fermi level are averaged over about 0.1 eV.", "A label such as Ba1 counts that element's sites, in the structure's order.", "Our list of phases has no other structure of this formula, so none was compared.", "Without a U, r²SCAN+rVV10 can turn an insulating sulfide or selenide with moments into a metal, as r²SCAN did GaV₄S₈ in our tests, though most such metals had no gap in HSE06 either.", "r²SCAN+rVV10 can give a metal moments that are too large, or that the real one lacks, and can choose the wrong order."], "values": {"formation_energy_eV_per_atom": -1.398, "energy_above_hull_meV_per_atom": 39, "cohesive_energy_eV_per_atom": 4.06, "band_gap_eV": 0.0, "states_at_fermi_level_per_eV_per_atom": 0.37, "unenhanced_sommerfeld_coefficient_mJ_per_K2_per_mol_of_atoms": 0.88, "density_g_per_cm3": 5.83, "volume_Å3_per_atom": 29.54, "magnetic_order": "ferromagnetic", "kind_of_order_is_decided_in_this_method": true, "net_moment_μB_per_formula_unit": 4.0, "formation_energy_with_spin_orbit_eV_per_atom": -1.367, "band_gap_with_spin_orbit_eV": 0.0, "states_at_fermi_level_with_spin_orbit_per_eV_per_atom": 0.36, "dimensions_of_bonding": 3, "is_polar": true, "nearest_neighbours_Å": {"Mn–Se": 2.4, "Bi–Se": 2.71, "Ba–Se": 3.25}, "neighbours": {"Ba1 and Ba2": "8 Se at 3.25 to 3.65 Å", "Bi": "6 Se at 2.71 to 3.32 Å [BiSe₆ octahedron, uneven bonds, angles 79 to 97°]", "Mn": "4 Se (1 at 2.40, 2 at 2.47 and 1 at 2.51 Å) [MnSe₄ tetrahedron, angles 101 to 123°]", "Se1": "2 Mn at 2.47 Å (123° apart), 1 Bi at 3.32 Å and 2 Ba at 3.58 and 3.65 Å", "Se2": "2 Bi at 2.90 Å (97° apart) and 3 Ba (1 at 3.30 and 2 at 3.31 Å)", "Se3": "1 Mn at 2.51 Å, 2 Bi at 3.03 Å and 3 Ba (2 at 3.44 and 1 at 3.58 Å)", "Se4": "1 Bi at 2.71 Å and 4 Ba (2 at 3.25 and 2 at 3.26 Å)", "Se5": "1 Mn at 2.40 Å and 4 Ba (2 at 3.27 and 2 at 3.29 Å)"}, "shortest_distances_of_other_pairs_Å": {"Bi–Mn": 3.82, "Ba–Mn": 3.96}, "lowest_mixture_of_other_formulas": [{"formula": "Ba2MnSe3", "space_group": "Pnma", "share_of_atoms": 0.444, "formation_energy_eV_per_atom": -1.942, "structure_is_from": "the Materials Project"}, {"formula": "BaBi2Se4", "space_group": "P-6", "share_of_atoms": 0.259, "formation_energy_eV_per_atom": -1.04, "structure_is_by_analogy": true}, {"formula": "BaBiSe3", "space_group": "P2_12_12_1", "share_of_atoms": 0.185, "formation_energy_eV_per_atom": -1.23, "structure_is_from": "Alexandria"}, {"formula": "MnSe2", "space_group": "P-3m1", "share_of_atoms": 0.111, "formation_energy_eV_per_atom": -0.685, "structure_is_by_analogy": true}], "energy_above_that_mixture_meV_per_atom": 39}, "structure": {"cell": {"a": 4.349, "b": 18.589, "c": 13.152}, "sites": [["Ba", "4a", 0, 0.1165, 0], ["Ba", "4a", 0, 0.1286, 0.3589], ["Bi", "4a", 0, 0.2023, 0.6606], ["Mn", "4a", 0, 0.4489, 0.2662], ["Se", "4a", 0, 0.0246, 0.6856], ["Se", "4a", 0, 0.2938, 0.0144], ["Se", "4a", 0, 0.3189, 0.3187], ["Se", "4a", 0, 0.3478, 0.6782], ["Se", "4a", 0, 0.4932, 0.9289]], "relaxed_in": "r²SCAN+rVV10", "before_relaxation": {"source": "a calculated one from the Alexandria database", "space_group": "Cmc2_1", "cell": {"a": 4.378, "b": 18.896, "c": 13.442}, "sites": [["Ba", "4a", 0, 0.1181, 0], ["Ba", "4a", 0, 0.1264, 0.3574], ["Bi", "4a", 0, 0.202, 0.6591], ["Mn", "4a", 0, 0.4472, 0.2717], ["Se", "4a", 0, 0.0275, 0.6953], ["Se", "4a", 0, 0.294, 0.0136], ["Se", "4a", 0, 0.3194, 0.3157], ["Se", "4a", 0, 0.3474, 0.6775], ["Se", "4a", 0, 0.4948, 0.9294]]}}, "notes_on_the_results": {"notes": ["Through its 8 Se, Ba1 shares faces with 3 Ba, edges with 3 Ba, 3 Bi and 2 Mn, and corners with 4 Ba, 3 Bi and 2 Mn. Through its 8 Se, Ba2 shares faces with 3 Ba, edges with 3 Ba, 3 Bi and 2 Mn, and corners with 4 Ba, 3 Bi and 1 Mn. Through its 6 Se, Bi shares edges with 6 Ba, 2 Bi and 2 Mn, and corners with 6 Ba. Through its 4 Se, Mn shares edges with 4 Ba and 2 Bi, and corners with 3 Ba and 2 Mn (Mn–Se–Mn 123°).", "The formation energy is relative to bcc Ba, rhombohedral Bi, antiferromagnetic δ-Mn (lower in r²SCAN+rVV10 than its usual form) and trigonal Se.", "The MnSe₂ in the mixture lies 50 meV per atom below a measured form, which is in space group Pa-3 (COD 1010097)."], "on_the_method": {"known_error": "On compounds with a large volume per atom in our tests, it missed measured formation enthalpies by 0.06 eV per atom and volumes by 1.7% on average. Its competing phases and elements may have used any of our builds. Put on one zero, their energies agreed within 0.13 meV per atom in nine of ten, but about one magnetic run in fifty ended in another state."}}, "run_times": {"relaxation_and_ground_state": ["The learned potential PET-OMat, first guess at the structure, which DFT may not use (18 atoms): 8 s on 4 vCPUs (Intel Xeon).", "r²SCAN+rVV10 single point (18 atoms, 20 k-points, spin-polarised): 55 s on 4 vCPUs (Intel Xeon).", "r²SCAN+rVV10 single point, 18 runs (spin-polarised): from 23 s (18 atoms, 144 k-points, light settings) to 11 min (72 atoms, 80 k-points) on 16 vCPUs, summing to 31 min.", "r²SCAN+rVV10 relaxation (18 atoms, 80 k-points, spin-polarised, 6 steps): 47 s on 16 vCPUs (AMD EPYC).", "r²SCAN+rVV10 single point with band energies, 3 runs (18 atoms, 320 k-points, spin-polarised): from 67 s (bands at 18 k-points) to 2.6 min (bands at 7 k-points) on 16 vCPUs, summing to 5.4 min.", "r²SCAN+rVV10 single point with density of states (18 atoms, 60 k-points, 480-point k-mesh for the density of states, spin-polarised): 60 s on 16 vCPUs (AMD EPYC).", "r²SCAN+rVV10+SOC single point with density of states (18 atoms, 60 k-points, 480-point k-mesh for the density of states): 5.3 min on 16 vCPUs (Intel Xeon).", "Together these used 12 vCPU-hours."]}}